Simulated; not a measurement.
{"series": "decomposition of an adsorbed fragment, as the crystal changes (reaction: BH₂* → BH* + H*; face: (001)-2×1; cover of the other sites: none; other atom's group: H; strain: that of growth on Si; at the two atoms of one dimer (Si–BH₂ and Si–H))", "what_changes": "the crystal", "about": "These values are gathered from the members' own records, and the series may have further members that aren't given here. A pair of members is compared in the methods that have both. The methods disagree on it if two put it in opposite orders, each by more than any stated margin, and it's otherwise too close to tell if one is within that margin. Signs are counted likewise. A percentage is null where the mean size is within the margin. Agreement between methods doesn't show that they're right.", "quantities": [{"quantity": "the barrier from the lowest earlier minimum on the surface to the saddle, in eV"}, {"quantity": "the largest rise on the whole way from the reactants to the products, any desorption included, in eV"}, {"quantity": "the reaction energy, in eV", "methods_and_checks": ["Plane-wave PAW DFT on slabs in the DFT code, with no zero-point terms. A learned potential proposed the structures, r²SCAN+rVV10 converged them, and any other method is a single point on those. This sort of step missed our check against measurements. Against a barrier that we estimated from the measured lifetime of SiH₃ on Si(001) and an assumed prefactor, with zero-point terms added and the lowest of our mechanisms, r²SCAN+rVV10 was 0.34 eV too low (36% of its size). On the same structures the error was 0.34 eV (37%) in HSE06-D3(BJ), 0.53 eV (56%) in rev-vdW-DF2, 0.40 eV (43%) in RPBE. RPBE has no dispersion term, so can put a state that dispersion binds, as it does a large adsorbed molecule, far too high. The methods' agreement is therefore also counted without it."], "members": [{"member": "Si", "note": "Its own record lists a doubt. In one of its states a bare dimer is flat, and the methods disagree on what that costs.", "r²SCAN+rVV10": -0.77, "HSE06-D3(BJ)": -0.69, "rev-vdW-DF2": -0.63, "RPBE": -0.64}, {"member": "Si₀.₅Ge₀.₅", "note": "Its own record lists a doubt.", "r²SCAN+rVV10": -0.43, "HSE06-D3(BJ)": -0.29, "rev-vdW-DF2": -0.05, "RPBE": -0.07}], "agreement": {"margin": 0.03, "all methods but RPBE": {"on_each_member's_sign": {"agree": 2, "disagree": 0}, "on_each_pair's_order": {"agree": 1, "disagree": 0}}, "all methods": {"on_each_member's_sign": {"agree": 2, "disagree": 0}, "on_each_pair's_order": {"agree": 1, "disagree": 0}}, "HSE06-D3(BJ) against r²SCAN+rVV10": {"on_each_member's_sign": {"agree": 2, "disagree": 0}, "on_each_pair's_order": {"agree": 1, "disagree": 0}, "mean_difference": 0.11, "mean_absolute_difference_as_percent_of_the_mean_size": 18.3, "mean_absolute_difference_in_changes_between_members_as_percent_of_their_mean_size": 17.6}, "rev-vdW-DF2 against r²SCAN+rVV10": {"on_each_member's_sign": {"agree": 2, "disagree": 0}, "on_each_pair's_order": {"agree": 1, "disagree": 0}, "mean_difference": 0.26, "mean_absolute_difference_as_percent_of_the_mean_size": 43.3, "mean_absolute_difference_in_changes_between_members_as_percent_of_their_mean_size": 70.6}, "RPBE against r²SCAN+rVV10": {"on_each_member's_sign": {"agree": 2, "disagree": 0}, "on_each_pair's_order": {"agree": 1, "disagree": 0}, "mean_difference": 0.245, "mean_absolute_difference_as_percent_of_the_mean_size": 40.8, "mean_absolute_difference_in_changes_between_members_as_percent_of_their_mean_size": 67.6}}}]}